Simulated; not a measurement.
{"formula": "ZnSnAs2", "space_group": "I-42d", "property": "a calculation that gave no result", "of": {"calculation": "the electrons' response", "settings": {"functional": "hse06"}}, "method": {"name": "the electrons' response in HSE06, for the crystal as relaxed in r²SCAN+rVV10", "program": "dft"}, "notes": ["The remaining notes are on the crystal's structure and ground state.", "The ground state's two gaps alone don't show whether spin–orbit coupling has inverted the bands."], "caution": "The crystal's structure or ground state is in some doubt; see the notes after the results.", "structure": {"cell": {"a": 5.84, "c": 11.715}, "sites": [["Zn", "4a", 0, 0, 0], ["Sn", "4b", 0, 0, 0.5], ["As", "8d", 0.2262, 0.25, 0.125]], "relaxed_in": "r²SCAN+rVV10", "starting_structure": "a measured one from the Crystallography Open Database"}, "ground_state": {"method": "r²SCAN+rVV10", "program": "dft", "energy_above_hull_meV_per_atom": 0, "magnetic_order": "none"}, "notes_on_the_results": {"notes": ["The electrons, or their response, did not reach self-consistency.", "The remaining notes are on the crystal's structure and ground state.", "In r²SCAN+rVV10, a gap as narrow as this crystal's is often half the real one, or less."]}, "run_times": {"this_calculation": ["HSE06 single point (8 atoms, 36 k-points): 77 s on 16 vCPUs (Intel Xeon).", "HSE06 DFPT permittivity and Born charges with their ground state, with its SCF unconverged, 2 runs (8 atoms, 36 k-points): 26 s each on 16 vCPUs (Intel Xeon).", "Together these used 34 vCPU-minutes."]}}